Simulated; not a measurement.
{"formula": "K2ThBr2Cl4", "space_group": "I4/mmm", "property": "band gap", "method": {"name": "HSE06, without phonons or spin–orbit coupling, but for the values that name the coupling", "program": "dft"}, "notes": ["The change that spin–orbit coupling makes to the gap is from HSE06 made self-consistent with it."], "structure": {"cell": {"a": 7.312, "c": 10.942}, "sites": [["K", "4d", 0, 0.5, 0.25], ["Th", "2a", 0, 0, 0], ["Br", "4e", 0, 0, 0.26], ["Cl", "8h", 0.2568, 0.2568, 0]], "relaxed_in": "r²SCAN+rVV10", "starting_structure": "a calculated one from the Alexandria database"}, "values": {"band_gap_eV": 5.76, "gap_type": "direct", "valence_top_at": "Γ", "conduction_bottom_at": "Γ", "least_direct_gap_eV": 5.76, "band_gap_with_spin_orbit_eV": 5.64, "least_direct_gap_with_spin_orbit_eV": 5.64}, "ground_state": {"method": "r²SCAN+rVV10", "program": "dft", "energy_above_hull_meV_per_atom": 82, "band_gap_eV": 4.85, "band_gap_with_spin_orbit_eV": 4.75, "magnetic_order": "none"}, "notes_on_the_results": {"on_the_method": {"known_error": "In our tests on ten ionic halides to which it gave 4 to 6 eV, HSE06 was 1.1 to 2.6 eV narrower than the measured band gap."}}, "run_times": {"this_property": ["HSE06 single point with band energies (9 atoms, 16 k-points, bands at 2 k-points): 11 s on 16 vCPUs (Intel Xeon).", "HSE06 single point (9 atoms, 16 k-points): 7 s on 16 vCPUs (Intel Xeon).", "HSE06+SOC single point (9 atoms, 16 k-points): 48 s on 16 vCPUs (Intel Xeon).", "Together these used 18 vCPU-minutes."]}}